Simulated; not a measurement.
{"series": "Knocking atoms off a rearranged form of amorphous SiO₂ with free OH, then modified (added HCl: 1 in the cell, or 0.7 per nm²), along the normal", "what_changes": "the kicked atoms", "about": "These values are gathered from the members' own records, and the series may have further members that aren't given here. A pair of members is compared in the methods that have both. The methods disagree on it if two put it in opposite orders, each by more than any stated margin, and it's otherwise too close to tell if one is within that margin. Signs are counted likewise. A percentage is null where the mean size is within the margin. Agreement between methods doesn't show that they're right.", "quantities": [{"quantity": "the least kick that takes it off, in eV", "methods_and_checks": ["Molecular dynamics in r²SCAN in VASP, on few k-points, with each threshold found to within 3%. Where surfaces are compared, each has one site, chosen for its few bonds to the host, and beside a foreign atom if any is. It needn't be the easiest site. A group's atoms all get the same velocity, and the threshold for a recoil of just one of them could be quite different. A sample was searched again in other functionals. Three thresholds in r²SCAN were checked against electron-beam damage. A threshold's largest part is the energy to free an atom, which was checked by 24 elements' cohesive energies, without zero-point or spin–orbit terms. In r²SCAN those are a mean of 0.36 eV (6%) off, and the differences between elements 0.51 eV (25%), of which 94% have the right sign. The three thresholds meet the marks that were set beforehand, and those differences miss theirs, of 20%. Neither check has a surface of this sort, so it's unchecked."], "members": [{"member": "Cl from atom 93, with 1 bond to Si", "r²SCAN": 6.58}, {"member": "Si from atom 69, with 4 bonds to Cl and O", "note": "SiO leaves. It probably has to squeeze past another atom.", "r²SCAN": 21.8}, {"member": "SiCl from atom 69, with 3 bonds to O", "note": "SiO leaves. A weaker kick tears the group apart, so this doesn't show how strongly its leading atom is held. Its own record lists doubts.", "r²SCAN": 36.8}]}, {"quantity": "the frozen removal energy, in eV", "methods_and_checks": ["In VASP, on few k-points. The energy to take the kicked atoms far away with every atom frozen, theirs and the slab's, as single points on the r²SCAN structure. The slab and the free atoms are each neutral, and each the lowest that a few starting spins led to. The other methods start from r²SCAN's electronic states, and only rVV10 has long-range dispersion. Nothing relaxes, so it's more than a desorption energy. It can't be measured."], "members": [{"member": "Cl from atom 93, with 1 bond to Si", "r²SCAN": 5.04, "r²SCAN+rVV10": 5.12, "PBEsol": 5.28, "RPBE": 4.74, "HSE06": 5.02}, {"member": "Si from atom 69, with 4 bonds to Cl and O", "r²SCAN": 19.58, "r²SCAN+rVV10": 19.71, "PBEsol": 19.99, "RPBE": 18.23, "HSE06": 19.56}, {"member": "SiCl from atom 69, with 3 bonds to O", "note": "Its own record lists doubts.", "r²SCAN": 15.34, "r²SCAN+rVV10": 15.53, "PBEsol": 15.67, "RPBE": 14.03, "HSE06": 15.18}], "agreement": {"margin": 0.1, "all methods": {"on_each_member's_sign": {"agree": 3, "disagree": 0}, "on_each_pair's_order": {"agree": 3, "disagree": 0}}, "r²SCAN+rVV10 against r²SCAN": {"on_each_member's_sign": {"agree": 3, "disagree": 0}, "on_each_pair's_order": {"agree": 3, "disagree": 0}, "mean_difference": 0.133, "mean_absolute_difference_as_percent_of_the_mean_size": 1.0, "mean_absolute_difference_in_changes_between_members_as_percent_of_their_mean_size": 0.8}, "PBEsol against r²SCAN": {"on_each_member's_sign": {"agree": 3, "disagree": 0}, "on_each_pair's_order": {"agree": 3, "disagree": 0}, "mean_difference": 0.327, "mean_absolute_difference_as_percent_of_the_mean_size": 2.5, "mean_absolute_difference_in_changes_between_members_as_percent_of_their_mean_size": 1.2}, "RPBE against r²SCAN": {"on_each_member's_sign": {"agree": 3, "disagree": 0}, "on_each_pair's_order": {"agree": 3, "disagree": 0}, "mean_difference": -0.987, "mean_absolute_difference_as_percent_of_the_mean_size": 7.4, "mean_absolute_difference_in_changes_between_members_as_percent_of_their_mean_size": 7.2}, "HSE06 against r²SCAN": {"on_each_member's_sign": {"agree": 3, "disagree": 0}, "on_each_pair's_order": {"agree": 3, "disagree": 0}, "mean_difference": -0.0667, "mean_absolute_difference_as_percent_of_the_mean_size": 0.5, "mean_absolute_difference_in_changes_between_members_as_percent_of_their_mean_size": 1.0}}}]}